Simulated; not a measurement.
{"formula": "Y4CuBi", "space_group": "P2_1/m", "property": "relaxed structure and formation energy", "method": {"name": "r²SCAN", "program": "our DFT code", "known_error": "On alloys and other crystals with few anions or none in our tests, it missed measured formation enthalpies by 0.05 eV per atom and volumes by 1.5% on average. Its competing phases and elements may have used any of our builds. Put on one zero, their energies agreed within 0.13 meV per atom in nine of ten, but about one magnetic run in fifty ended in another state."}, "notes": ["A learned potential took the relaxation's first steps, and DFT finished it. No distortion of lower symmetry was looked for, except any that an order of spins or orbitals brings, so the crystal may be unstable against one.", "The values with spin–orbit coupling rest on a further run, with no atom moved and the spins started along c. All the others leave it out. In our tests on six compounds, our DFT code and VASP differed by 0.01 eV per atom on average in the coupling's effect on the formation energy.", "The hull is built from a list of measured and predicted phases of these elements, in the same method. Most of those were relaxed by a learned potential and then loosely by DFT, which in a few left the potential's cell as it was.", "In our tests the cohesive energies of 22 transition metals missed by 0.4 eV per atom on average, and a compound carries its elements' errors in proportion.", "Without spin–orbit coupling, which lowers free atoms of Tl, Pb, Bi and Po, the cohesive energy is too high.", "The states at the Fermi level are averaged over about 0.1 eV.", "A label such as Y1 counts that element's sites, in the structure's order.", "The formation energy is relative to hcp Y (ferromagnetic in r²SCAN, unlike the real metal; the moments lower that metal by about 40 meV per Y atom), fcc Cu and rhombohedral Bi.", "Our list of phases has no other structure of this formula, so none was compared."], "caution": "Some of these results are doubtful; see the notes after them.", "structure": {"cell": {"a": 6.285, "b": 6.698, "c": 8.6, "beta": 109.6}, "sites": [["Y", "2e", 0.0629, 0.25, 0.4142], ["Y", "2e", 0.1034, 0.25, 0.8787], ["Y", "4f", 0.492, 0.0009, 0.2912], ["Cu", "2e", 0.7428, 0.25, 0.5646], ["Bi", "2e", 0.7129, 0.25, 0.0479]], "relaxed_in": "r²SCAN", "before_relaxation": {"source": "a calculated one from the Alexandria database", "space_group": "P2_1/m", "cell": {"a": 6.214, "b": 6.648, "c": 8.751, "beta": 109.93}, "sites": [["Y", "2e", 0.0645, 0.25, 0.4003], ["Y", "2e", 0.1046, 0.25, 0.8907], ["Y", "4f", 0.4973, 0.0016, 0.2945], ["Cu", "2e", 0.7616, 0.25, 0.5705], ["Bi", "2e", 0.7005, 0.25, 0.0441]]}}, "values": {"formation_energy_eV_per_atom": -0.407, "energy_above_hull_meV_per_atom": 63, "cohesive_energy_eV_per_atom": 4.18, "band_gap_eV": 0.0, "states_at_fermi_level_per_eV_per_atom": 0.62, "unenhanced_sommerfeld_coefficient_mJ_per_K2_per_mol_of_atoms": 1.45, "density_g_per_cm3": 6.12, "volume_Å3_per_atom": 28.42, "magnetic_order": "ferromagnetic", "kind_of_order_is_decided_in_this_method": false, "net_moment_μB_per_formula_unit": 1.71, "formation_energy_with_spin_orbit_eV_per_atom": -0.394, "band_gap_with_spin_orbit_eV": 0.0, "states_at_fermi_level_with_spin_orbit_per_eV_per_atom": 0.64, "dimensions_of_bonding": 3, "is_polar": false, "nearest_neighbours_Å": {"Y–Cu": 2.73, "Y–Bi": 3.18}, "neighbours": {"Y1": "3 Cu (1 at 2.73 and 2 at 3.55 Å), 1 Bi at 3.18 Å and 4 Y (2 at 3.51 and 2 at 3.62 Å)", "Y2": "1 Cu at 2.89 Å, 4 Bi (1 at 3.25, 2 at 3.53 and 1 at 3.61 Å) and 2 Y at 3.73 Å", "Y3": "2 Cu at 2.79 and 2.88 Å (102° apart), 2 Bi at 3.24 and 3.32 Å and 7 Y at 3.34 to 3.77 Å", "Cu": "8 Y (6 at 2.73 to 2.89 and 2 at 3.55 Å)", "Bi": "9 Y at 3.18 to 3.61 Å"}, "lowest_mixture_of_other_formulas": [{"formula": "Y5CuBi2", "space_group": "Pnma", "share_of_atoms": 0.667, "formation_energy_eV_per_atom": -0.645, "structure_is_by_analogy": true}, {"formula": "YCu", "space_group": "Pnma", "share_of_atoms": 0.167, "formation_energy_eV_per_atom": -0.242, "structure_is_from": "the Materials Project"}, {"formula": "Y", "share_of_atoms": 0.167}], "energy_above_that_mixture_meV_per_atom": 63}, "notes_on_the_results": {"notes": ["The magnetic order is undecided, since the lowest states are too close to rank with confidence. DFT often gives a metal weak moments that the real one lacks, so this one's may not be real."]}, "run_times": {"relaxation_and_ground_state": ["The learned potential PET-MAD, first guess at the structure, which DFT may not use (12 atoms): 17 s on 4 vCPUs (AMD EPYC).", "Our DFT code, r²SCAN single point, 2 runs (12 atoms): 35 s (96 k-points, light settings) and 64 s (30 k-points, spin-polarised) on 4 vCPUs (Intel Xeon).", "Our DFT code, r²SCAN single point, 16 runs (spin-polarised): from 11 s (12 atoms, 120 k-points, light settings) to 3.0 min (24 atoms, 60 k-points, light settings) on 16 vCPUs, summing to 15 min.", "Our DFT code, r²SCAN relaxation, 2 runs (spin-polarised): 51 s (24 atoms, 60 k-points, 4 steps) and 82 s (12 atoms, 120 k-points, 8 steps) on 16 vCPUs (AMD EPYC).", "Our DFT code, r²SCAN single point with band energies (12 atoms, 288 k-points, bands at 216 k-points, spin-polarised): 63 s on 16 vCPUs (AMD EPYC).", "Our DFT code, r²SCAN single point with density of states (12 atoms, 60 k-points, 480-point k-mesh for the density of states, spin-polarised): 39 s on 16 vCPUs (Intel Xeon).", "Our DFT code, r²SCAN+SOC single point with density of states (12 atoms, 60 k-points, 480-point k-mesh for the density of states): 86 s on 16 vCPUs (AMD EPYC).", "Together these used 5.5 vCPU-hours."]}}